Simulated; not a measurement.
{"formula": "Lu(CH3ON)2(HCO2)3", "space_group": "C2", "property": "lattice thermal conductivity", "of": {"temperature_K": 300}, "method": {"name": "the phonons' Boltzmann equation with three-phonon, four-phonon and isotope scattering, and wave-like tunnelling between branches, on forces from r²SCAN", "program": "The DFT code, phono3py 4.13 and FourPhonon 1.3, with our own scripts for the force constants", "known_error": "In our tests near 300 K, some in PBEsol, crystals that were too anharmonic for this method or had imaginary modes came out at 0.3 to 4 times the measured value."}, "notes": ["An element's sites are numbered in the order in which the structure lists them.", "Wavevectors q are in the reciprocal axes of the conventional cell.", "The remaining notes are on the crystal's structure and ground state.", "Another structure of this formula may hold other molecules, as an isomer does, and then isn't a form of the same compound.", "The gap in r²SCAN is typically 20 to 30% too narrow, by our tests."], "caution": "Some of these results are doubtful; see the notes after them.", "structure": {"cell": {"a": 11.142, "b": 7.02, "c": 6.472, "beta": 108.87}, "sites": [["N", "4c", 0.151, 0, 0.9665], ["H", "2a", 0, 0.3938, 0], ["H", "4c", 0.0089, 0.0236, 0.6787], ["H", "4c", 0.1245, 0.8623, 0.9706], ["H", "4c", 0.1867, 0.8456, 0.3822], ["H", "4c", 0.2208, 0.0586, 0.094], ["Lu", "2b", 0, 0.4818, 0.5], ["C", "2a", 0, 0.5492, 0], ["C", "4c", 0.0873, 0.1008, 0.7954], ["C", "4c", 0.2378, 0.7782, 0.5399], ["O", "4c", 0.0037, 0.6335, 0.83], ["O", "4c", 0.111, 0.2695, 0.7627], ["O", "4c", 0.1478, 0.3156, 0.3708], ["O", "4c", 0.1743, 0.6672, 0.6187]], "relaxed_in": "r²SCAN", "starting_structure": "a measured one from the Crystallography Open Database"}, "values": {"conductivity_W_per_m_K": null}, "ground_state": {"method": "r²SCAN", "program": "dft", "energy_above_hull_meV_per_atom": 119, "magnetic_order": "none"}, "notes_on_the_results": {"notes": ["The conductivity isn't settled, since the calculation gives its phonons a mean width of 80.3% of their frequencies, counting none as over 100%, which is too wide for the method, whose limit is 8%. That width may be the method's error, since the crystal has stiff bonds, with phonons up to 3553 cm⁻¹, and where such bonds swing, as in a molecular ion, this method can overstate four-phonon scattering. Without four-phonon scattering, whose calculated rates are unsure once they are so high, the mean width would be 6.7%. The fitted force constants give no imaginary phonon.", "The solution itself came to 2.04 W/(m K), as a mean over directions. That and the figures below may be far off, and count as no values. In our tests, crystals that were too anharmonic mostly came out at 0.4 to 0.9 times their measured conductivities, but CuI at 4 times. The force constants were fitted to the forces in 142 randomly displaced supercells, with Born charges found by perturbation theory with r²SCAN.", "By direction, the solution came to 1.35 W/(m K) along a, 2.39 along b and 1.71 along c, and its principal values are 0.81, 2.39 and 2.94. The lowest lies 30° from a.", "The heat capacity is 2.08 MJ/(m³ K). In displacements as large as classical thermal motion's, the cubic forces are 15% of the harmonic ones. The strongest bonds set that figure, which says little of a loosely held atom. Over all the modes, most of which carry little heat, the phonons' widths are on average 80.3% of their frequencies, and would be 6.7% without four-phonon scattering. Four-phonon collisions make 78% of the scattering of those that carry the heat.", "Half of the heat is carried by phonons below 32 cm⁻¹, and nine tenths below 58, in a spectrum that reaches 3553 and whose widest gap runs from 1751 to 2983. Half is carried by free paths of over 2.1 nm, in modes that hold 0.37% of the heat capacity. Half is carried by phonons that are faster than 2.3 km/s, and half by those that live longer than 0.95 ps. These medians follow whichever modes still carry the heat, so more scattering can raise them. Those figures are of the mean over directions. In the worst one, half of the heat is carried by modes that hold 0.26% of the heat capacity, and the carriers' velocities have a median component that way of 1.8 km/s, and their lifetimes a median of 0.66 ps. In the best, those are 0.16%, 2.1 km/s and 0.85 ps.", "By frequency, in steps of 25 cm⁻¹ from zero, the shares of the heat are 19, 58, 16, 1, 0, 0, 0, 0 and 0%, with 5% above 225. By branch, counted from the lowest at each wavevector, the first 6 carry 38, 35, 20, 1, 0 and 0%, and the other 69 together 6%.", "These are the 8 modes with the largest shares of the heat on this mesh of 210 wavevectors, each with its number of equivalent wavevectors, its frequency, speed and lifetime, and their joint share: branch 1 at q = (1/3, 0, 0), ×2, 24 cm⁻¹, 2.5 km/s, 2.9 ps, 7.8%; branch 2 at q = (1/3, 0, −1/7), ×2, 27 cm⁻¹, 2.6 km/s, 1.9 ps, 5.2%; branch 3 at q = (0, 0, 1/7), ×2, 38 cm⁻¹, 4.6 km/s, 0.81 ps, 5.2%; branch 1 at q = (0, 1/5, 0), ×2, 22 cm⁻¹, 2.2 km/s, 2.6 ps, 5.2%; branch 3 at q = (0, 1/5, 0), ×2, 38 cm⁻¹, 3.5 km/s, 0.98 ps, 5.0%; branch 2 at q = (0, 1/5, 0), ×2, 28 cm⁻¹, 2.9 km/s, 1.3 ps, 4.6%; branch 2 at q = (0, 1/5, 1/7), ×4, 32 cm⁻¹, 2.6 km/s, 1.00 ps, 4.4%; branch 1 at q = (0, 0, 1/7), ×2, 16 cm⁻¹, 2.3 km/s, 2.8 ps, 4.3%. The modes nearest Γ also stand for the longer waves that the mesh misses, so their shares, and those of the lowest frequencies, depend on the mesh. The four-phonon rates are sampled at random, so the lifetime and share of a mode that is scattered mostly that way can be far off.", "It would be 21% higher without four-phonon scattering, the same with one isotope of each element, and the same by relaxation times, which treat every collision as resisting the flow. Tunnelling between modes gives 96% of it, or 2.0 W/(m K), which is left out of the shares of the heat above. In grains of 100 nm, whose walls scatter every phonon, it is 2.04 W/(m K), or 100% as much. That includes 2.0 W/(m K) of tunnelling, which was calculated again with the walls' scattering added to the modes' widths. Of the heat in those grains, tunnelling aside, half is carried below 33 cm⁻¹ and nine tenths below 60, and the lowest three branches carry 93%. With tunnelling, the conductivity within such a grain is 1.35 W/(m K) along a, 2.39 along b and 1.71 along c. Tunnelling isn't calculated again for the mean values without four-phonon scattering and with one isotope of each element, but is held at 2.0 W/(m K).", "By the fitted force constants, the lowest optical mode at Γ is 77 cm⁻¹, moving the atoms mostly along a, with 45% of its kinetic energy on N, 20% on C (16% on C2), 12% on O, 12% on H and 12% on Lu; and the lowest mode of the waves that double the cell, at q = (0, 0, 1/2), is 44 cm⁻¹, moving the atoms mostly along a, with 56% of its kinetic energy on Lu and 32% on O. A mode can be low because its atoms are heavy, so these shares needn't show which atom is held most loosely.", "At 300 K its phonons are strongly damped. Heat then also shifts their frequencies, which is left out, and can change the value by a third or more. The widths and the four-phonon share may be too high, and the conductivity too low, since the crystal has stiff bonds, with phonons up to 3553 cm⁻¹, and where such bonds swing, as in a molecular ion, this method can overstate four-phonon scattering. Hydrogen's zero-point motion is large, and its effect on the force constants is left out. In our test, r²SCAN gave LiH 1.5 times its measured conductivity, and NaH 3 times a pressed pellet's.", "A separate calculation of its harmonic spectrum, by frozen waves, found no imaginary mode at its own wavevectors.", "The remaining notes are on the crystal's structure and ground state.", "Another structure of this formula, a measured one (COD 4512642) in space group C222_1, lies 7 meV per atom below the crystal."]}, "run_times": {"this_property": ["Drawing of randomly displaced supercells: 4 s on 4 vCPUs (AMD EPYC).", "r²SCAN single point, 116 runs: from 6 s (75 atoms, 2×2×2 k-mesh) to 28 s (125 atoms, 4 k-points) on 16 vCPUs, summing to 25 min.", "r²SCAN single point, 30 runs: from 16 s (75 atoms, 4 k-points) to 23 s (100 atoms, 2 k-points) on 4 vCPUs (Intel Xeon), summing to 9.6 min.", "r²SCAN DFPT permittivity and Born charges with their ground state (25 atoms, 48 k-points, further k-points of its own for the field's response): 22 s on 16 vCPUs (Intel Xeon).", "phono3py and FourPhonon, phonon Boltzmann transport with three-phonon scattering and randomly sampled four-phonon processes, after a fit of force constants to given forces (25 atoms, 210 three-phonon q-points): 19 min on 16 vCPUs (AMD EPYC).", "Together these used 12 vCPU-hours."]}}